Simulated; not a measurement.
{"material": "Au(111) on HfO₂(101) (tetragonal zirconia structure)", "family": "metal films on oxides and halides", "design": {"metal": "Au(111)", "substrate": "t-HfO2(101)"}, "interface": "Au(111) on HfO₂(101) (tetragonal zirconia structure)", "metal_structure": "fcc", "model": "A clean film on a clean face, at 0 K. It is strained to a common cell with at least six of its atoms to a layer, and never to a smaller one or a multiple of that, even where the two lattices match, so it usually meets the face at many different sites. The work of adhesion is the work to part them, or twice the metal's surface energy if that is less. The contact angle follows from it by the Young–Dupré equation.", "method": "r²SCAN+rVV10 with PAW at 450 eV, in the DFT code. The learned potential PET-MAD searched for the face's reconstruction and the film's placing, and DFT relaxed the lowest that it found, with the ceramic's lower half held and the film's outer layers rigid. There is no dipole correction. Each material's crystal and surface energy, and an insulator's band edges, were calculated once beforehand, and aren't among this design's timed runs.", "check_against_measurements": {"summary": "The work of adhesion was compared with published wetting, mostly read at second hand (Harding 1970, Ogino 1973, Li 1992, Gladkikh 2015, and others). Nearly all is of liquid drops, whose works were divided by 0.78, the median ratio of the liquids' measured tensions to the calculated surface energies. On 46 pairs, changes were 0.73 J/m² off, against 0.84 for predicting none, but changes of substrate alone were no better than predicting none, and Fe, Co and Ni on silica came out about 1 J/m² too low. So the least change is supported only for a change of metal. A single contact angle, fitted to all pairs, does better, at 0.60. Pairs that reacted in the laboratory were left out, though some are allowed here, such as Ti on MgO. The angle was not scored, and the height and the barrier are unchecked. Three pairs that were found later, on Y₂O₃ and BaTiO₃, were missed by 0.4 to 0.6 J/m², and leave those figures nearly as they are. Only 16 of the listed crystals were compared, so the rest are unchecked, as are films of Sb, Bi and compounds.", "properties": {"work of adhesion": {"bar": "missed, with an error in a change of 0.73 J/m² where at most 0.45 was allowed, and 73% of signs right where 80% were needed", "least_change_taken_as_resolved": "0.8 J/m²"}}, "failed": {"a work of adhesion's change between two substrates": "an error in a change of 0.68 J/m², against a bar of 0.45 and 0.60 for predicting no change"}}, "work_of_adhesion_J_per_m2": 0.7, "work_to_part_J_per_m2": 0.7, "work_to_part_before_sides_relax_J_per_m2": 0.78, "work_to_part_by_PET_MAD_J_per_m2": 0.22, "given_back_as_sides_relax_J_per_m2": {"film": 0.01, "ceramic": 0.07}, "contact_angle_degrees": 115, "metal_surface_energy_J_per_m2": 1.22, "ceramic_surface_energy_mean_of_both_faces_J_per_m2": 1.57, "first_layer_above_highest_ceramic_atom_angstrom": 2.35, "first_layer_to_nearest_ceramic_atom": {"Au–O": {"least_angstrom": 2.37, "mean_angstrom": 2.89, "film_atoms": 16, "film_atoms_near_the_least": 4, "near_means_within_angstrom": 0.35}, "Au–Hf": {"least_angstrom": 3.15, "mean_angstrom": 3.52, "film_atoms": 16, "film_atoms_near_the_least": 7, "near_means_within_angstrom": 0.35}}, "in_the_top_angstrom_of_a_cell_of_the_bare_face": "2 O and 2 Hf", "area_angstrom2": 112.1, "film_principal_strains": [0.0251, -0.0607], "angle_as_laid_between_film_shortest_in_plane_bond_and_face_shortest_repeat_degrees": 16.4, "k_mesh": [4, 2, 1], "electron_barrier_with_HSE06_edges_eV": 2.9, "ceramic_HSE06_gap_on_its_mesh_eV": 6.36, "barrier_range_over_the_middle_atoms_eV": 0.3, "barrier_definition": "The bulk's HSE06 conduction edge, lined up on the electrostatic potential at the slab's middle atoms, less the slab's r²SCAN+rVV10 Fermi level. The range is the span of those atoms' line-ups. That span is between single sites of a thin, relaxed slab, and isn't the mean's error. In 173 test designs the innermost atoms alone moved the mean by at most about 0.25 eV.", "bulk_HSE06_and_r2SCAN_edges_seconds_on_16_CPUs": 11, "structure_relaxed_by_PET_MAD": {"cell_angstrom": [[-6.285, 3.569, 0.0], [-6.285, -14.274, 0.0], [0.0, 0.0, 28.592]], "elements": ["O", "O", "O", "O", "O", "O", "O", "O", "O", "O", "Hf", "Hf", "Hf", "Hf", "Hf", "Hf", "Hf", "Hf", "Hf", "Hf", "O", "O", "O", "O", "O", "O", "O", "O", "O", "O", "O", "O", "O", "O", "O", "O", "O", "O", "O", "O", "Hf", "Hf", "Hf", "Hf", "Hf", "Hf", "Hf", "Hf", "Hf", "Hf", "O", "O", "O", "O", "O", "O", "O", "O", "O", "O", "O", "O", "O", "O", "O", "O", "O", "O", "O", "O", "Hf", "Hf", "Hf", "Hf", "Hf", "Hf", "Hf", "Hf", "Hf", "Hf", "O", "O", "O", "O", "O", "O", "O", "O", "O", "O", "Au", "Au", "Au", "Au", "Au", "Au", "Au", "Au", "Au", "Au", "Au", "Au", "Au", "Au", "Au", "Au", "Au", "Au", "Au", "Au", "Au", "Au", "Au", "Au", "Au", "Au", "Au", "Au", "Au", "Au", "Au", "Au", "Au", "Au", "Au", "Au", "Au", "Au", "Au", "Au", "Au", "Au", "Au", "Au", "Au", "Au", "Au", "Au", "Au", "Au", "Au", "Au", "Au", "Au", "Au", "Au", "Au", "Au", "Au", "Au", "Au", "Au", "Au", "Au"], "positions_angstrom": [[-7.322, -9.108, 5.5], [-7.322, -5.54, 5.5], [-7.322, -1.971, 5.5], [-7.322, -12.677, 5.5], [-1.037, -1.971, 5.5], [-10.786, -10.75, 5.749], [-10.786, -7.182, 5.749], [-4.501, -7.182, 5.749], [-4.501, -0.045, 5.749], [-4.501, -3.613, 5.749], [-8.534, -10.643, 6.448], [-8.534, -7.074, 6.448], [-8.534, -3.506, 6.448], [-2.248, 0.063, 6.448], [-2.248, -3.506, 6.448], [-11.754, -8.986, 6.359], [-5.469, -8.986, 6.359], [-5.469, -5.418, 6.359], [-5.469, 1.719, 6.359], [-5.469, -1.849, 6.359], [-9.366, -8.916, 7.045], [-9.366, -5.347, 7.045], [-3.081, -5.347, 7.045], [-9.366, -12.484, 7.045], [-3.081, -1.778, 7.045], [-6.664, -10.83, 7.266], [-6.664, -7.262, 7.266], [-6.664, -3.693, 7.266], [-0.379, -0.125, 7.266], [-6.664, -0.125, 7.266], [-11.522, -9.038, 8.417], [-5.237, -9.038, 8.417], [-5.237, -5.47, 8.417], [-5.237, 1.667, 8.417], [-5.237, -1.901, 8.417], [-8.788, -10.706, 8.719], [-8.788, -7.137, 8.719], [-8.788, -3.569, 8.719], [-2.503, -0.0, 8.719], [-2.503, -3.569, 8.719], [-6.492, -10.706, 9.303], [-6.492, -7.137, 9.303], [-6.492, -3.569, 9.303], [-0.207, -0.0, 9.303], [-6.492, -0.0, 9.303], [-9.635, -8.922, 9.303], [-9.635, -5.353, 9.303], [-3.35, -5.353, 9.303], [-3.35, 1.784, 9.303], [-3.35, -1.784, 9.303], [-7.362, -8.935, 9.934], [-7.361, -5.361, 9.925], [-7.361, -1.791, 9.932], [-7.359, -12.494, 9.93], [-1.074, -1.796, 9.931], [-10.899, -10.815, 10.206], [-10.908, -7.245, 10.18], [-4.615, -7.247, 10.198], [-4.621, -0.105, 10.184], [-4.617, -3.677, 10.194], [-9.479, -8.981, 11.354], [-9.475, -5.496, 11.347], [-3.187, -5.452, 11.363], [-3.179, 1.641, 11.363], [-3.197, -1.872, 11.345], [-6.734, -10.718, 11.605], [-6.772, -7.149, 11.605], [-6.771, -3.581, 11.602], [-0.508, -0.01, 11.612], [-6.743, -0.013, 11.612], [-10.704, -10.75, 12.253], [-10.695, -7.182, 12.232], [-4.427, -7.178, 12.249], [-4.423, -0.047, 12.239], [-4.412, -3.615, 12.242], [-7.607, -8.913, 12.186], [-7.617, -5.334, 12.192], [-7.596, -1.763, 12.19], [-7.594, -12.456, 12.19], [-1.339, -1.778, 12.199], [-11.632, -8.968, 12.836], [-5.351, -8.958, 12.838], [-5.349, -5.389, 12.841], [-5.347, 1.754, 12.842], [-5.355, -1.834, 12.832], [-8.813, -10.808, 13.068], [-8.82, -7.258, 13.159], [-8.845, -3.733, 13.108], [-2.571, -0.184, 13.173], [-2.526, -3.659, 13.102], [-9.483, -4.405, 15.757], [-13.033, -1.308, 15.717], [-10.284, -1.743, 15.77], [-11.472, -6.663, 15.746], [-8.714, -7.102, 15.706], [-12.238, -3.982, 15.73], [-10.695, -9.335, 15.778], [-14.206, -6.208, 15.732], [-12.641, -11.57, 15.719], [-16.177, -8.424, 15.771], [-13.434, -8.889, 15.685], [-14.598, -13.792, 15.736], [-11.853, -14.245, 15.733], [-15.386, -11.105, 15.709], [-13.806, -16.459, 15.694], [-17.364, -13.356, 15.758], [-10.678, -3.369, 18.25], [-7.922, -3.804, 18.244], [-11.464, -0.69, 18.261], [-12.642, -5.596, 18.254], [-9.887, -6.041, 18.207], [-13.432, -2.92, 18.225], [-11.862, -8.273, 18.261], [-9.105, -8.712, 18.225], [-13.822, -10.498, 18.226], [-11.074, -10.952, 18.262], [-14.604, -7.822, 18.248], [-15.78, -12.724, 18.209], [-13.036, -13.179, 18.243], [-16.567, -10.062, 18.225], [-14.997, -15.406, 18.242], [-12.251, -15.856, 18.258], [-11.834, -2.335, 20.725], [-9.085, -2.781, 20.725], [-6.335, -3.227, 20.725], [-13.799, -4.565, 20.725], [-11.049, -5.011, 20.725], [-8.299, -5.457, 20.725], [-13.013, -7.242, 20.725], [-10.263, -7.688, 20.725], [-14.977, -9.472, 20.725], [-12.227, -9.918, 20.725], [-9.478, -10.364, 20.725], [-16.941, -11.702, 20.725], [-14.192, -12.148, 20.725], [-11.442, -12.595, 20.725], [-16.156, -14.379, 20.725], [-13.406, -14.825, 20.725], [-9.478, -4.416, 23.092], [-13.013, -1.294, 23.092], [-10.263, -1.74, 23.092], [-11.442, -6.647, 23.092], [-8.692, -7.093, 23.092], [-12.227, -3.97, 23.092], [-10.656, -9.323, 23.092], [-14.192, -6.201, 23.092], [-12.62, -11.554, 23.092], [-16.156, -8.431, 23.092], [-13.406, -8.877, 23.092], [-14.584, -13.784, 23.092], [-11.834, -14.23, 23.092], [-15.37, -11.108, 23.092], [-13.799, -16.46, 23.092], [-17.334, -13.338, 23.092]]}, "structure_relaxed_by_DFT": {"cell_angstrom": [[-6.285, 3.569, 0.0], [-6.285, -14.274, 0.0], [0.0, 0.0, 28.592]], "elements": ["O", "O", "O", "O", "O", "O", "O", "O", "O", "O", "Hf", "Hf", "Hf", "Hf", "Hf", "Hf", "Hf", "Hf", "Hf", "Hf", "O", "O", "O", "O", "O", "O", "O", "O", "O", "O", "O", "O", "O", "O", "O", "O", "O", "O", "O", "O", "Hf", "Hf", "Hf", "Hf", "Hf", "Hf", "Hf", "Hf", "Hf", "Hf", "O", "O", "O", "O", "O", "O", "O", "O", "O", "O", "O", "O", "O", "O", "O", "O", "O", "O", "O", "O", "Hf", "Hf", "Hf", "Hf", "Hf", "Hf", "Hf", "Hf", "Hf", "Hf", "O", "O", "O", "O", "O", "O", "O", "O", "O", "O", "Au", "Au", "Au", "Au", "Au", "Au", "Au", "Au", "Au", "Au", "Au", "Au", "Au", "Au", "Au", "Au", "Au", "Au", "Au", "Au", "Au", "Au", "Au", "Au", "Au", "Au", "Au", "Au", "Au", "Au", "Au", "Au", "Au", "Au", "Au", "Au", "Au", "Au", "Au", "Au", "Au", "Au", "Au", "Au", "Au", "Au", "Au", "Au", "Au", "Au", "Au", "Au", "Au", "Au", "Au", "Au", "Au", "Au", "Au", "Au", "Au", "Au", "Au", "Au"], "positions_angstrom": [[-7.322, -9.108, 5.5], [-7.322, -5.54, 5.5], [-7.322, -1.971, 5.5], [-7.322, -12.677, 5.5], [-1.037, -1.971, 5.5], [-10.786, -10.75, 5.749], [-10.786, -7.182, 5.749], [-4.501, -7.182, 5.749], [-4.501, -0.045, 5.749], [-4.501, -3.613, 5.749], [-8.534, -10.643, 6.448], [-8.534, -7.074, 6.448], [-8.534, -3.506, 6.448], [-2.248, 0.063, 6.448], [-2.248, -3.506, 6.448], [-11.754, -8.986, 6.359], [-5.469, -8.986, 6.359], [-5.469, -5.418, 6.359], [-5.469, 1.719, 6.359], [-5.469, -1.849, 6.359], [-9.366, -8.916, 7.045], [-9.366, -5.347, 7.045], [-3.081, -5.347, 7.045], [-9.366, -12.484, 7.045], [-3.081, -1.778, 7.045], [-6.664, -10.83, 7.266], [-6.664, -7.262, 7.266], [-6.664, -3.693, 7.266], [-0.379, -0.125, 7.266], [-6.664, -0.125, 7.266], [-11.522, -9.038, 8.417], [-5.237, -9.038, 8.417], [-5.237, -5.47, 8.417], [-5.237, 1.667, 8.417], [-5.237, -1.901, 8.417], [-8.788, -10.706, 8.719], [-8.788, -7.137, 8.719], [-8.788, -3.569, 8.719], [-2.503, 0.0, 8.719], [-2.503, -3.569, 8.719], [-6.492, -10.706, 9.303], [-6.492, -7.137, 9.303], [-6.492, -3.569, 9.303], [-0.207, 0.0, 9.303], [-6.492, 0.0, 9.303], [-9.635, -8.922, 9.303], [-9.635, -5.353, 9.303], [-3.35, -5.353, 9.303], [-3.35, 1.784, 9.303], [-3.35, -1.784, 9.303], [-7.361, -8.938, 9.916], [-7.36, -5.362, 9.904], [-7.36, -1.792, 9.893], [-7.364, -12.496, 9.887], [-1.075, -1.8, 9.918], [-10.889, -10.807, 10.189], [-10.909, -7.24, 10.167], [-4.608, -7.23, 10.178], [-4.616, -0.091, 10.167], [-4.619, -3.683, 10.193], [-9.465, -8.963, 11.343], [-9.472, -5.498, 11.324], [-3.153, -5.459, 11.372], [-3.161, 1.641, 11.356], [-3.191, -1.864, 11.324], [-6.749, -10.734, 11.594], [-6.777, -7.155, 11.586], [-6.815, -3.574, 11.605], [-0.518, -0.0, 11.581], [-6.745, -0.028, 11.589], [-10.706, -10.747, 12.225], [-10.7, -7.18, 12.211], [-4.444, -7.181, 12.22], [-4.42, -0.04, 12.211], [-4.409, -3.614, 12.231], [-7.596, -8.925, 12.191], [-7.625, -5.345, 12.208], [-7.575, -1.753, 12.238], [-7.59, -12.465, 12.239], [-1.326, -1.779, 12.173], [-11.621, -8.97, 12.773], [-5.366, -8.963, 12.765], [-5.351, -5.385, 12.77], [-5.362, 1.756, 12.758], [-5.339, -1.833, 12.767], [-8.833, -10.796, 13.034], [-8.815, -7.228, 13.116], [-8.904, -3.805, 13.118], [-2.566, -0.181, 13.122], [-2.518, -3.617, 13.066], [-9.424, -4.418, 15.484], [-12.968, -1.331, 15.435], [-10.218, -1.765, 15.555], [-11.41, -6.704, 15.493], [-8.648, -7.118, 15.48], [-12.177, -4.011, 15.49], [-10.626, -9.37, 15.533], [-14.119, -6.221, 15.44], [-12.572, -11.579, 15.45], [-16.109, -8.447, 15.545], [-13.366, -8.905, 15.371], [-14.532, -13.812, 15.457], [-11.795, -14.268, 15.485], [-15.327, -11.121, 15.496], [-13.732, -16.475, 15.358], [-17.314, -13.391, 15.503], [-10.668, -3.38, 17.937], [-7.912, -3.802, 17.909], [-11.459, -0.695, 17.95], [-12.639, -5.604, 17.939], [-9.878, -6.04, 17.894], [-13.425, -2.919, 17.91], [-11.855, -8.28, 17.943], [-9.095, -8.714, 17.906], [-13.812, -10.497, 17.907], [-11.068, -10.96, 17.95], [-14.59, -7.824, 17.926], [-15.776, -12.731, 17.891], [-13.038, -13.183, 17.913], [-16.565, -10.07, 17.931], [-14.983, -15.409, 17.92], [-12.25, -15.864, 17.94], [-11.909, -2.292, 20.327], [-9.159, -2.738, 20.327], [-6.409, -3.184, 20.327], [-13.873, -4.523, 20.327], [-11.123, -4.969, 20.327], [-8.373, -5.415, 20.327], [-13.087, -7.199, 20.327], [-10.337, -7.645, 20.327], [-15.051, -9.429, 20.327], [-12.302, -9.876, 20.327], [-9.552, -10.322, 20.327], [-17.016, -11.66, 20.327], [-14.266, -12.106, 20.327], [-11.516, -12.552, 20.327], [-16.23, -14.336, 20.327], [-13.48, -14.782, 20.327], [-9.552, -4.374, 22.694], [-13.087, -1.251, 22.694], [-10.338, -1.698, 22.694], [-11.516, -6.604, 22.694], [-8.766, -7.05, 22.694], [-12.302, -3.928, 22.694], [-10.73, -9.281, 22.694], [-14.266, -6.158, 22.694], [-12.694, -11.511, 22.694], [-16.23, -8.389, 22.694], [-13.48, -8.835, 22.694], [-14.659, -13.742, 22.694], [-11.909, -14.188, 22.694], [-15.444, -11.065, 22.694], [-13.873, -16.418, 22.694], [-17.408, -13.295, 22.694]]}, "run_times": ["search of a film's placings with PET-MAD (154 atoms): 99 s on 16 vCPUs (Intel Xeon).", "r²SCAN+rVV10 relaxation of a slab, 5 runs (64 to 154 atoms): 72 to 972 s each on 16 vCPUs (AMD EPYC, Intel Xeon).", "r²SCAN+rVV10 levels of a slab (154 atoms): 248 s on 16 vCPUs (AMD EPYC)."]}